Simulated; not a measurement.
{"formula": "Ag2Ga2GeO6", "space_group": "C2/m", "property": "electric field gradients and quadrupole couplings", "method": {"name": "r²SCAN", "program": "dft", "known_error": "In our tests on 74 crystals, 83 quadrupole couplings of various elements lay typically 10% from the measured ones, and within 25% four times in five, though small ones can be far off."}, "notes": ["The gradients are for atoms at rest. Vzz is the tensor's principal value of largest size. A coupling is the size of eQVzz/h, for the isotope's tabulated quadrupole moment Q (Stone, IAEA, INDC(NDS)-0833, 2021). A site's number counts its element's sites in the structure's order.", "The remaining notes are on the crystal's structure and ground state.", "r²SCAN puts Cu's and Ag's filled d levels too high, so such a compound's gap is typically 0.8 to 1.5 eV too narrow, and can close."], "caution": "Some of these results are doubtful; see the notes after them.", "values": {"sites": {"Ag": {"Vzz_1e21_V_per_m2": -18.2, "asymmetry": 0.03}, "Ga": {"Vzz_1e21_V_per_m2": 4.14, "asymmetry": 0.31, "Vzz_axis": "at 71° to its shortest bond (to O)", "isotope": "69Ga", "quadrupole_coupling_size_MHz": 17.1, "highest_NQR_line_MHz": 8.69}, "Ge": {"Vzz_1e21_V_per_m2": -6.91, "asymmetry": 0.5, "isotope": "73Ge", "quadrupole_coupling_size_MHz": 32.7, "highest_NQR_line_MHz": 5.35}, "O1": {"Vzz_1e21_V_per_m2": 5.3, "asymmetry": 0.96, "isotope": "17O", "quadrupole_coupling_size_MHz": 3.28, "highest_NQR_line_MHz": 0.873}, "O2": {"Vzz_1e21_V_per_m2": -2.62, "asymmetry": 0.88, "isotope": "17O", "quadrupole_coupling_size_MHz": 1.62, "highest_NQR_line_MHz": 0.437}}}, "structure": {"cell": {"a": 5.076, "b": 8.806, "c": 6.344, "beta": 101.43}, "sites": [["Ag", "4g", 0, 0.1659, 0], ["Ga", "4h", 0, 0.3377, 0.5], ["Ge", "2c", 0, 0, 0.5], ["O", "4i", 0.3538, 0, 0.6552], ["O", "8j", 0.1175, 0.1634, 0.3379]], "relaxed_in": "r²SCAN", "starting_structure": "a calculated one from the Alexandria database"}, "ground_state": {"method": "r²SCAN", "program": "dft", "energy_above_hull_meV_per_atom": 53, "magnetic_order": "none"}, "notes_on_the_results": {"notes": ["By Löwdin's projections, Ga's p orbital along the axis of Vzz holds 0.43 electrons, and the two across it 0.43 each on average. These counts move charge from anions to cations, so they compare only between sites with like neighbours, and to about 0.03 electron. In our tests an imbalance of under 0.2 electron followed the gradient poorly.", "Where the asymmetry is near 1, Vzz's sign and axis say little."]}, "run_times": {"this_property": ["r²SCAN single point with electric field gradients (11 atoms, 300 k-points): 17 s on 4 vCPUs (AMD EPYC).", "r²SCAN single point (11 atoms, 300 k-points): 27 s on 4 vCPUs (AMD EPYC).", "Together these used 2.9 vCPU-minutes."]}}